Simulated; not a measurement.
{"series": "Capture at the levels of Be_C–Si_C in diamond", "what_changes": "the charge", "about": "These values are gathered from the members' own records, and the series may have further members that aren't given here. A pair of members is compared in the methods that have both. The methods disagree on it if two put it in opposite orders, each by more than any stated margin, and it's otherwise too close to tell if one is within that margin. Signs are counted likewise. A percentage is null where the mean size is within the margin. Agreement between methods doesn't show that they're right.", "quantities": [{"quantity": "the level above the valence band, in eV", "methods_and_checks": ["DFT, in supercells of 120 to 224 sites, with the screened hybrid HSE06, r²SCAN with 1/ε∞ of exact exchange (DD-r²SCAN), the middle-range hybrid HISS and plain r²SCAN. Each has its own band edges and its own curves, along the line between the two charges' minima. A small v is a vacancy. HSE06's levels passed their lab check, missing 55 measured ones, mostly in Si, Ge and GaN, by 0.13 eV on average (10% of the gap), while HISS's and r²SCAN's failed it. HSE06's differences within a host missed by 0.14 eV, nearly their own mean size, its only three in oxides were about 0.4 eV too shallow, and no gate oxide or silicon nitride was checked."], "members": [{"member": "(0/-1)", "HSE06": 3.79, "DD-r²SCAN": 3.86, "HISS": 4.1, "r²SCAN": 3.26}, {"member": "(-1/-2)", "note": "Its own record has further notes.", "HSE06": 4.41, "DD-r²SCAN": 4.58, "HISS": 4.83, "r²SCAN": 3.93}], "agreement": {"margin": 0.03, "all methods": {"on_each_member's_sign": {"disagree": 0}, "on_each_pair's_order": {"disagree": 0}}, "DD-r²SCAN against HSE06": {"on_each_member's_sign": {"disagree": 0}, "on_each_pair's_order": {"disagree": 0}, "mean_difference": 0.12, "mean_absolute_difference_as_percent_of_the_mean_size": 2.9, "mean_absolute_difference_in_changes_between_members_as_percent_of_their_mean_size": 16.1}, "HISS against HSE06": {"on_each_member's_sign": {"disagree": 0}, "on_each_pair's_order": {"disagree": 0}, "mean_difference": 0.365, "mean_absolute_difference_as_percent_of_the_mean_size": 8.9, "mean_absolute_difference_in_changes_between_members_as_percent_of_their_mean_size": 17.7}, "r²SCAN against HSE06": {"on_each_member's_sign": {"disagree": 0}, "on_each_pair's_order": {"disagree": 0}, "mean_difference": -0.505, "mean_absolute_difference_as_percent_of_the_mean_size": 12.3, "mean_absolute_difference_in_changes_between_members_as_percent_of_their_mean_size": 8.1}}}, {"quantity": "the mean of the two charges' relaxation energies, in eV", "methods_and_checks": ["DFT, in supercells of 120 to 224 sites, with the screened hybrid HSE06, r²SCAN with 1/ε∞ of exact exchange (DD-r²SCAN), the middle-range hybrid HISS and plain r²SCAN. Each has its own band edges and its own curves, along the line between the two charges' minima. A small v is a vacancy. These missed their lab check: 20 in HSE06, mostly in GaN, were too large by 0.17 eV on average (53% of their mean), as an offset and not a factor, though changes within a host were good to 28%."], "members": [{"member": "(0/-1)", "HSE06": 1.06, "DD-r²SCAN": 1.1, "HISS": 1.19, "r²SCAN": 0.98}, {"member": "(-1/-2)", "note": "Its own record has further notes.", "HSE06": 0.43, "DD-r²SCAN": 0.43, "HISS": 0.45, "r²SCAN": 0.41}], "agreement": {"margin": 0.03, "all methods": {"on_each_member's_sign": {"disagree": 0}, "on_each_pair's_order": {"disagree": 0}}, "DD-r²SCAN against HSE06": {"on_each_member's_sign": {"disagree": 0}, "on_each_pair's_order": {"disagree": 0}, "mean_difference": 0.02, "mean_absolute_difference_as_percent_of_the_mean_size": 2.7, "mean_absolute_difference_in_changes_between_members_as_percent_of_their_mean_size": 6.3}, "HISS against HSE06": {"on_each_member's_sign": {"disagree": 0}, "on_each_pair's_order": {"disagree": 0}, "mean_difference": 0.075, "mean_absolute_difference_as_percent_of_the_mean_size": 10.1, "mean_absolute_difference_in_changes_between_members_as_percent_of_their_mean_size": 17.5}, "r²SCAN against HSE06": {"on_each_member's_sign": {"disagree": 0}, "on_each_pair's_order": {"disagree": 0}, "mean_difference": -0.05, "mean_absolute_difference_as_percent_of_the_mean_size": 6.7, "mean_absolute_difference_in_changes_between_members_as_percent_of_their_mean_size": 9.5}}}, {"quantity": "the classical barrier to capturing an electron, in eV, where the level is in the gap and the curves give one under 2.5", "methods_and_checks": ["DFT, in supercells of 120 to 224 sites, with the screened hybrid HSE06, r²SCAN with 1/ε∞ of exact exchange (DD-r²SCAN), the middle-range hybrid HISS and plain r²SCAN. Each has its own band edges and its own curves, along the line between the two charges' minima. A small v is a vacancy. These missed their lab check: half of 16 in HSE06 were 0.12 to 2.3 eV where the measured activation energy is under 0.09, so a high one doesn't show that the real capture is slow."], "members": [{"member": "(0/-1)", "note": "HSE06's, DD-r²SCAN's, HISS's and r²SCAN's rest on an extended curve.", "HSE06": 0.04, "DD-r²SCAN": 0.08, "HISS": 0.09, "r²SCAN": 0.0}, {"member": "(-1/-2)", "note": "Its own record has further notes.", "r²SCAN": 0.0}]}]}